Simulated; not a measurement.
{"formula": "Ba2MgNpS5", "space_group": "Cmc2_1", "property": "refractive index and optical absorption", "method": {"name": "r²SCAN+rVV10 by independent particles, moved to HSE06's gap, without excitons, local fields, phonons or spin–orbit coupling", "program": "dft", "known_error": "We have no test on magnets, and in our tests on 54 other crystals with direct gaps over 1.2 eV, it missed the refractive index measured below the gap by 3% on average."}, "notes": ["In a magnet one shift for all transitions is crude, and those within an ion's own shell, which colour many such crystals, are missing. With Np, spin–orbit coupling could lower the edge by anything from almost nothing to about 1.2 eV, and no value from this spectrum is corrected for that. If p, d or f levels of Np form a band edge, spin–orbit coupling mixes them, which can brighten a weak or forbidden transition, though not one that parity forbids, and can shrink the spread between polarisations. r²SCAN+rVV10 misplaces the f levels of Np, so the transitions from or to them are unreliable.", "Spin–orbit coupling, which is left out, splits a partly filled f shell, and may change the gap and this spectrum markedly.", "The onsets share the error of HSE06's gap. We have no test on such magnets, and in our tests on four magnetic dioxides of actinides HSE06 missed the measured gap by 0.3 eV on average.", "The remaining notes are on the crystal's structure and ground state.", "A partly filled 5f shell has several states in r²SCAN, and a calculation can end in one that is up to 0.1 eV per atom above the lowest, with another gap and another ranking of the magnetic orders.", "The ground state's moments on neptunium are the spins alone, without the orbital moments that spin–orbit coupling brings. The real moments on neptunium, and their order, may be quite different, or they may vanish.", "r²SCAN puts the filled 5f levels of neptunium too high and the empty ones too low, so the real gap may be much wider than r²SCAN's.", "With spin–orbit coupling a gap in r²SCAN+rVV10 is usually too narrow, so it needn't be nearer the real one than the gap without.", "r²SCAN+rVV10 can choose the wrong magnetic order, or give one to a crystal that really has none."], "caution": "The crystal's structure or ground state is in some doubt; see the notes after the results.", "structure": {"cell": {"a": 4.181, "b": 17.652, "c": 12.855}, "sites": [["Ba", "4a", 0, 0.1063, 0], ["Ba", "4a", 0, 0.1284, 0.3753], ["Mg", "4a", 0, 0.4531, 0.2382], ["Np", "4a", 0, 0.2087, 0.6696], ["S", "4a", 0, 0.0568, 0.6406], ["S", "4a", 0, 0.2853, 0.0325], ["S", "4a", 0, 0.3112, 0.3074], ["S", "4a", 0, 0.3571, 0.6841], ["S", "4a", 0, 0.4961, 0.9084]], "relaxed_in": "r²SCAN+rVV10", "starting_structure": "a calculated one from the Alexandria database"}, "values": {"refractive_index_at_long_wavelengths": 2.27, "electronic_permittivity": 5.14, "refractive_index_at_589_nm": 2.39, "refractive_index_at_589_nm_by_polarisation": {"along a": 2.42, "along b": 2.45, "along c": 2.29}, "birefringence_at_long_wavelengths": 0.127, "birefringence_at_589_nm": 0.158, "abbe_number": null, "onset_of_direct_absorption_at_1_per_μm_eV": 2.65, "onset_above_band_gap_eV": 0.07, "onset_of_direct_absorption_at_10_per_μm_eV": 3.36, "direct_absorption_at_589_nm_per_μm": 0, "efficiency_of_an_ideal_solar_cell_0.5_μm_thick_by_direct_absorption_percent": 8.2}, "ground_state": {"method": "r²SCAN+rVV10", "program": "dft", "energy_above_hull_meV_per_atom": 18, "magnetic_order": "antiferromagnetic"}, "notes_on_the_results": {"notes": ["Every transition is moved up by 1.13 eV, which makes the least direct gap 2.60 eV, as in HSE06. The band gap in HSE06 is 2.58 eV, and without phonons nothing is absorbed between the two.", "The transition across r²SCAN+rVV10's least direct gap is forbidden or nearly so: its Kane energy 2|p|²/m is under 0.01 eV. The first transition at that point whose mean Kane energy is 1 eV or more lies 2.29 eV higher.", "Some polarisation reaches 1 per μm at 2.63 eV, and at 2.83 eV all of them do, a spread of 0.19 eV. By axis, it is first reached at 2.64 eV along a, 2.65 eV along b and 2.71 eV along c.", "Up to 10 eV, the mean ε₂, smoothed by 0.1 eV, has peaks of 4.5 at 5.1 eV and 7.4 at 7.7 eV.", "The mean index rises by 0.1269 from 656 to 486 nm, for an Abbe number of 10.9, which doesn't count, since the crystal absorbs at or near those wavelengths.", "Sunlight (AM1.5G) offers 5.3 mA/cm² above the band gap of 2.58 eV, of which a film 500 nm thick on a mirror, with no reflection at its front, absorbs 3.9. With only the radiative loss of a perfect absorber with that gap, a film's efficiency would be 8.2%.", "The remaining notes are on the crystal's structure and ground state.", "The ground state's band edges weren't searched for again with spin–orbit coupling, so its gap with that may be too wide."]}, "run_times": {"this_property": ["HSE06 single point with band energies, 2 runs (36 atoms, 6 k-points, bands at 7 k-points, spin-polarised): 22 to 24 min each on 32 vCPUs (Intel Xeon).", "PBEsol+U single point, 2 runs (36 atoms, 4 k-points, spin-polarised): 45 s to 12 min each on 4 vCPUs (Intel Xeon).", "PBEsol+U search for the lowest filling of the orbitals (36 atoms, 4 k-points, spin-polarised, light settings): 17 min on 4 vCPUs (Intel Xeon).", "r²SCAN+rVV10 single point with independent-particle optics, with its SCF unconverged, 2 runs (36 atoms, 48 k-points, spin-polarised): 7.3 min (258 empty bands) and 16 min (1 k-point for the optics, 142 empty bands) on 16 vCPUs.", "r²SCAN+rVV10 single point with independent-particle optics, 2 runs (36 atoms, 48 k-points, spin-polarised): 13 min (1 k-point for the optics, 142 empty bands) and 93 min (258 empty bands, k·p interpolation between the k-points) on 32 vCPUs (Intel Xeon).", "Together these used 89 vCPU-hours."]}}